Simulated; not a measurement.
{"formula": "Ba3NiRuIrO9", "space_group": "P-3m1", "property": "orbital make-up of the electronic states", "method": {"name": "r²SCAN+U (U = 2.4 eV on Ni), with Löwdin's projections of the states", "program": "our DFT code", "known_error": "In our tests on eleven compounds of Cr to Ni, VASP's U, which acts on other orbitals than our DFT code's, gave the d states 1 to 9 points more of the valence edge, in one made the lowest empty state another band's, and moved the d states' centre up by up to 0.4 eV and the anion's p down by up to 0.6 in the five where those were compared, while another choice of orbitals often changes a share by 10 to 60% of itself."}, "notes": ["Our DFT code projects the states on free atoms' orbitals, made orthogonal by Löwdin's method, and our own script averages over energy, so counts and shares are approximate.", "A shell's centre is the mean energy of the middle 80% of its filled states, over all its element's atoms, and its marks are the means around their 10% and 90% points. Its count includes its share of the bonds, so a formally empty shell has one too.", "What a shell has below the lowest energy that is counted, as in the 2s bands of N, O and F, is left out, so its count can be short.", "Energies are from the Fermi level, and states are counted down to −12 eV, or −17 for Ba 5p. A shell may have gaps between its marks, so its centre is a mean and needn't be a level. Weight in a distant band can pull a mark far out, and the centre too.", "The U lowers the filled states of the shell that it acts on and raises the empty ones, so these figures depend on its size.", "Densities of states are of both spins, and are converged to about 5%, except beside narrow peaks and in dips. Those at the Fermi level are averaged over about 0.1 eV, so beside a steep edge they take in its tail.", "The rest of the states lies in shells that aren't named, such as most elements' outer s, or in no orbital, as between the atoms. Most metals' empty p shells aren't projected on, so their neighbours' counts and shares take in part of that weight.", "The empty d shell of Ba is projected on for the shares, and not for the counts.", "The d shell of Ba is wide enough to take in part of the neighbours' states, so its weight at the Fermi level can be too high.", "These states are calculated without spin–orbit coupling, which would split Ba 5p and Ir 5d.", "The remaining notes are on the crystal's structure and ground state.", "The ground state's band edges weren't searched for again with spin–orbit coupling, so its gap with that may be too wide. The ground state's two gaps alone don't show whether spin–orbit coupling has inverted the bands.", "The magnetic orders were compared without spin–orbit coupling, which is strong on Ru and Ir, and can change which is lowest.", "r²SCAN+U can choose the wrong magnetic order, or give one to a crystal that really has none."], "caution": "The crystal's structure or ground state is in some doubt; see the notes after the results.", "structure": {"cell": {"a": 5.757, "c": 14.21}, "sites": [["Ba", "2c", 0, 0, 0.2485], ["Ba", "2d", "1/3", "2/3", 0.0858], ["Ba", "2d", "1/3", "2/3", 0.4119], ["Ni", "1a", 0, 0, 0], ["Ni", "1b", 0, 0, 0.5], ["Ru", "2d", "1/3", "2/3", 0.6533], ["Ir", "2d", "1/3", "2/3", 0.8433], ["O", "6i", 0.1712, 0.8288, 0.5824], ["O", "6i", 0.1706, 0.8294, 0.9176], ["O", "6i", 0.4848, 0.5152, 0.7492]], "relaxed_in": "r²SCAN+U (U = 2.4 eV on Ni)", "starting_structure": "a calculated one from the Materials Project"}, "values": {"filled_shells": {"Ba 5p": {"electrons_per_atom": 5.9, "centre_eV": -12.05, "lower_mark_eV": -12.4, "upper_mark_eV": -10.8}, "Ni 3d": {"electrons_per_atom": 8.1, "centre_eV": -4.34, "lower_mark_eV": -6.7, "upper_mark_eV": -2.3}, "Ru 4d": {"electrons_per_atom": 5.6, "centre_eV": -5.04, "lower_mark_eV": -7.2, "upper_mark_eV": -1.2}, "Ir 5d": {"electrons_per_atom": 6.4, "centre_eV": -4.74, "lower_mark_eV": -7.2, "upper_mark_eV": -0.5}, "O 2p": {"electrons_per_atom": 5.0, "centre_eV": -3.82, "lower_mark_eV": -6.8, "upper_mark_eV": -1.7}}, "states_at_the_fermi_level_per_eV_per_atom": 0.33, "mean_states_per_eV_per_atom_in_ranges_from_the_fermi_level": {"−1.5 to 0 eV": 0.3, "−0.3 to 0 eV": 0.23, "0 to 0.3 eV": 0.3, "0 to 1.5 eV": 0.22}, "shares_at_the_fermi_level_percent": {"Ir 5d": 47, "O 2p": 42, "Ba 5d": 4, "Ru 4d": 3, "Ni 3d": 2, "the rest": 3}, "states_at_the_fermi_level_per_eV_per_atom_of_its_element": {"Ba 5d": 0.063, "Ni 3d": 0.095, "Ru 4d": 0.13, "Ir 5d": 2.29, "O 2p": 0.23}}, "ground_state": {"method": "r²SCAN+U", "program": "our DFT code", "energy_above_hull_meV_per_atom": 9, "magnetic_order": "ferrimagnetic", "kind_of_order_is_decided_in_this_method": false}, "notes_on_the_results": {"notes": ["Within 1.5 eV of the Fermi level the density of states, per eV and atom and averaged over about 0.1 eV, is highest (0.60) at −1.05 eV. It stays above half of that from −1.48 to −0.78 eV. Within 1.5 eV of the Fermi level it is lowest (0.000) at +1.40 eV.", "The remaining notes are on the crystal's structure and ground state.", "The magnetic order is undecided, since the lowest states are too close to rank with confidence.", "The Ir ions lie on a symmetry axis and, by a rough count from the net moment, may have their d level partly filled, and no run started from a Jahn–Teller distortion that alternates from ion to ion. So r²SCAN+U could have missed a gap that needs such a distortion, or an order of the orbitals or charges.", "The electrons with a U may settle in several states, and this is the lowest that a search found in this cell.", "The crystal comes out as a metal with its U, which suits insulators: a U favours moments, and an order of charges or orbitals that would open a gap can be missed."]}, "run_times": {"this_property": ["Our DFT code, r²SCAN+U single point with density of states, 2 runs (30 atoms, 147 k-points, 845-point k-mesh for the density of states, spin-polarised): 1.9 to 2.4 min each on 16 vCPUs (AMD EPYC).", "Of these, the runs added for the analysis of the shells (methods run: r²SCAN+U) used 31 vCPU-minutes.", "Of these, the runs added for the analysis of the Fermi level (methods run: r²SCAN+U) used 38 vCPU-minutes.", "A calculation may also rest on runs that weren't added for it."]}}